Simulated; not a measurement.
{"formula": "Mn3B4", "space_group": "Immm", "property": "core-level shift in X-ray photoemission", "of": {"line": "B 1s", "reference": "ZrB₂, in space group 191"}, "method": {"name": "r²SCAN without spin–orbit coupling, with a core electron lifted to the Fermi level on one atom in a supercell of 63 atoms, and the valence electrons relaxed (ΔSCF). Our own script subtracts the reference crystal's result", "program": "VASP 6.6.1", "known_error": "Our only tests on magnets were ten lines of Fe, Co, Ni, NiO, Co₃Sn₂S₂, CuBi₂O₄ and VN (to which r²SCAN gives moments), of which divalent Cu's lay 1.5 eV below the measured one, and the others from 0.7 below to 0.4 above, while in ionic oxides without moments most lines were about 1 eV too high."}, "notes": ["The spins were started in the crystal's ferromagnetic order. The reference, ZrB₂, is calculated with no moments allowed, so any shift includes what the moments themselves do.", "The sites of B are numbered as the structure lists them, and a value without a site is the mean over its atoms.", "A positive shift is a higher binding energy than the reference's. The initial-state part is from the level's depth in the ground state, and the screening part is positive where the hole is screened less well than in the reference. Satellites, vibrations and surfaces are left out.", "The level's depth is from the crystal's own cell, and the screening part from two runs of the supercell with the same settings, with the hole and without. There the hole's atom is a species of its own, and the others may have softer PAW files.", "The reference was calculated at its measured structure.", "The remaining notes are on the crystal's structure and ground state.", "r²SCAN can give a metal moments that are too large, or that the real one lacks, and can choose the wrong order."], "values": {"binding_energy_from_the_fermi_level_eV": 187.71, "binding_energy_shift_eV": -0.19, "initial_state_part_eV": 0.01, "screening_part_eV": -0.2, "binding_energy_from_the_fermi_level_by_site_eV": {"B1": 187.75, "B2": 187.67}, "binding_energy_shift_by_site_eV": {"B1": -0.15, "B2": -0.23}, "initial_state_part_by_site_eV": {"B1": 0.02, "B2": 0.0}, "screening_part_by_site_eV": {"B1": -0.17, "B2": -0.22}, "counted_from": "the Fermi level", "reference_counted_from": "the Fermi level"}, "structure": {"cell": {"a": 2.943, "b": 3.004, "c": 12.876}, "sites": [["Mn", "2a", 0, 0, 0], ["Mn", "4j", 0.5, 0, 0.1873], ["B", "4i", 0, 0, 0.4334], ["B", "4j", 0.5, 0, 0.3585]], "relaxed_in": "r²SCAN", "starting_structure": "a measured one from the Crystallography Open Database"}, "ground_state": {"method": "r²SCAN", "program": "our DFT code", "energy_above_hull_meV_per_atom": 20, "magnetic_order": "ferromagnetic"}, "run_times": {"this_property": ["VASP, r²SCAN ground state with its core levels, 2 runs: 29 s (3 atoms, 8,379 k-points) and 2.7 min (7 atoms, 1,600 k-points, spin-polarised) on 16 vCPUs.", "VASP, r²SCAN ΔSCF core-level binding energy from a ground state and a core-hole run, 3 runs (48 k-points): from 12 min (81 atoms) to 24 min (63 atoms, spin-polarised) on 16 vCPUs, summing to 56 min.", "Together these used 16 vCPU-hours.", "Its runs, timed or not, include those on its reference."]}}